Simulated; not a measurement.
{"formula": "CeIr2Si2", "space_group": "I4/mmm", "property": "surface energy and work function", "of": {"face": "(1 0 3)", "termination": "Ir, with Si at 0.32 Å beneath it as cut", "pattern": "2 of 2 that end so"}, "method": {"name": "r²SCAN on a slab", "program": "dft", "known_error": "In our r²SCAN tests on four faces of Fe and Ni, work functions were 0.25 to 1.0 eV too low, and Fe's mean surface energy matched measurement; other magnets' are untested."}, "notes": ["The slab was started in the crystal's magnetic order, and no other was tried at the face.", "Its f electrons can settle in other orbitals than the crystal's, which isn't checked directly. In our tests that moved a metal's surface energy by about 0.1 J/m², and made an oxide's far too high.", "The surface stress is rough: in our test on one face of a metal, it went from 0.8 to 1.9 N/m with the mesh and the thickness.", "The moments are sizes, for each element's outermost atoms, however deep those lie. Each is within a sphere whose radius is about 0.4 of its atom's shortest bond, so a change in that bond at the face changes the value by that alone.", "The slab is bare and stoichiometric. A learned potential (PET-OMat) chose its cut and starting positions, from which r²SCAN relaxed it. A reconstruction may have been missed, and no other thickness was tried.", "The values leave out spin–orbit coupling.", "The remaining notes are on the crystal's structure and ground state.", "r²SCAN leaves the 4f electron of trivalent Ce at the Fermi level, which can make an insulator a metal. A partly filled 4f shell has several states in r²SCAN, and a calculation can end in one that is up to 0.1 eV per atom above the lowest.", "r²SCAN can give a metal moments that are too large, or that the real one lacks, and can choose the wrong order."], "structure": {"cell": {"a": 4.098, "c": 10.125}, "sites": [["Ce", "2a", 0, 0, 0], ["Ir", "4d", 0, 0.5, 0.25], ["Si", "4e", 0, 0, 0.3753]], "relaxed_in": "r²SCAN", "starting_structure": "a measured one from the Crystallography Open Database", "slab": {"atoms": 40, "thickness_A": 10.4, "surface_cell": {"a": 8.2, "b": 8.22, "gamma": 75.6}}}, "values": {"surface_energy_J_per_m2": 1.67, "work_function_eV": 3.83, "tensile_surface_stress_averaged_over_directions_N_per_m": -1.2, "outer_atoms_move_out_from_slab_middle_A": {"Ir": -0.4}, "moment_within_spheres_of_topmost_atoms_μB": {"Ce": 0.97}, "their_moment_within_spheres_in_the_crystal_μB": {"Ce": 0.76}}, "ground_state": {"method": "r²SCAN", "program": "dft", "energy_above_hull_meV_per_atom": 0, "magnetic_order": "antiferromagnetic"}, "notes_on_the_results": {"notes": ["The cut breaks 18.4 Ce–Ir (3.25 Å), 12.3 Ce–Si (3.16 Å), 6.1 Ir–Ir (2.90 Å), 6.1 Ir–Si (2.41 Å) and 3.1 Si–Si (2.52 Å) bonds per nm², for the two new faces together.", "Another cut of this face gives 1.68 J/m²."]}, "run_times": {"this_property": ["The learned potential PET-OMat, first guess at the structure, which DFT may not use (20 atoms): 9 s on 4 vCPUs (AMD EPYC).", "The learned potential PET-OMat, screening and relaxations of candidate slabs, 4 runs: from 46 s (at most 129 atoms, 3 faces) to 1.7 min (at most 96 atoms, 7 faces) on 16 vCPUs, summing to 4.8 min.", "r²SCAN relaxation in a fixed cell, 6 runs (spin-polarised, cell with vacuum): from 2.1 min (60 atoms, 20 k-points, 5 steps) to 8.6 min (40 atoms, 35 k-points, 5 steps) on 16 vCPUs, summing to 26 min.", "r²SCAN single point, 9 runs (spin-polarised): from 2.4 min (40 atoms, 49 k-points, cell with vacuum) to 35 min (60 atoms, 42 k-points, cell with vacuum) on 16 vCPUs, summing to 90 min.", "Together these used 32 vCPU-hours.", "These runs were for 6 cuts of its faces together."]}}